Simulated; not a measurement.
{"series": "The ions of PH₃₋ₙMeₙ, in the gas", "what_changes": "the number of H ligands that Me replaces, n", "about": "These values are gathered from the members' own records, and the series may have further members that aren't given here. A pair of members is compared in the methods that have both. The methods disagree on it if two put it in opposite orders, each by more than any stated margin, and it's otherwise too close to tell if one is within that margin. Signs are counted likewise. A percentage is null where the mean size is within the margin. Agreement between methods doesn't show that they're right.", "quantities": [{"quantity": "the vertical ionisation energy, in eV", "methods_and_checks": ["Single points in PySCF, in a triple-zeta basis with diffuse functions (quadruple zeta for CCSD(T)), on ωB97X-D3(BJ) structures, with a shared spin–orbit shift and, unless the value is vertical, zero-point energy. A member may never have been made. The check that follows covers only the members that are marked as within it. On 58 measured vertical ionisation energies of main-group molecules (all closed-shell, and mostly halides, hydrides and organics), ωB97M-V is off by a mean of 0.14 eV (1.3%), which passes the limit of 3% that was set beforehand, as do its trends."], "members": [{"member": "PH3", "note": "It's within the check.", "ωB97M-V": 10.55, "PBE0-D3(BJ)": 10.45, "r²SCAN-D4": 10.41, "B2GP-PLYP-D3(BJ)": 10.44, "CCSD(T)": 10.56}, {"member": "PH2Me", "note": "It's within the check.", "ωB97M-V": 9.66, "PBE0-D3(BJ)": 9.53, "r²SCAN-D4": 9.46, "B2GP-PLYP-D3(BJ)": 9.57, "CCSD(T)": 9.7}, {"member": "PHMe2", "note": "It's within the check.", "ωB97M-V": 9.01, "PBE0-D3(BJ)": 8.86, "r²SCAN-D4": 8.79, "B2GP-PLYP-D3(BJ)": 8.93, "CCSD(T)": 9.07}, {"member": "PMe3", "note": "It's within the check.", "ωB97M-V": 8.52, "PBE0-D3(BJ)": 8.36, "r²SCAN-D4": 8.29, "B2GP-PLYP-D3(BJ)": 8.45, "CCSD(T)": 8.59}], "agreement": {"margin": 0.05, "all methods": {"on_each_member's_sign": {"agree": 4, "disagree": 0}, "on_each_pair's_order": {"agree": 6, "disagree": 0}}, "PBE0-D3(BJ) against ωB97M-V": {"on_each_member's_sign": {"agree": 4, "disagree": 0}, "on_each_pair's_order": {"agree": 6, "disagree": 0}, "mean_difference": -0.135, "mean_absolute_difference_as_percent_of_the_mean_size": 1.4, "mean_absolute_difference_in_changes_between_members_as_percent_of_their_mean_size": 3.0}, "r²SCAN-D4 against ωB97M-V": {"on_each_member's_sign": {"agree": 4, "disagree": 0}, "on_each_pair's_order": {"agree": 6, "disagree": 0}, "mean_difference": -0.198, "mean_absolute_difference_as_percent_of_the_mean_size": 2.1, "mean_absolute_difference_in_changes_between_members_as_percent_of_their_mean_size": 4.3}, "B2GP-PLYP-D3(BJ) against ωB97M-V": {"on_each_member's_sign": {"agree": 4, "disagree": 0}, "on_each_pair's_order": {"agree": 6, "disagree": 0}, "mean_difference": -0.0875, "mean_absolute_difference_as_percent_of_the_mean_size": 0.9, "mean_absolute_difference_in_changes_between_members_as_percent_of_their_mean_size": 1.9}, "CCSD(T) against ωB97M-V": {"on_each_member's_sign": {"agree": 4, "disagree": 0}, "on_each_pair's_order": {"agree": 6, "disagree": 0}, "mean_difference": 0.045, "mean_absolute_difference_as_percent_of_the_mean_size": 0.5, "mean_absolute_difference_in_changes_between_members_as_percent_of_their_mean_size": 3.0}}}, {"quantity": "the adiabatic ionisation energy, in eV", "methods_and_checks": ["Single points in PySCF, in a triple-zeta basis with diffuse functions (quadruple zeta for CCSD(T)), on ωB97X-D3(BJ) structures, with a shared spin–orbit shift and, unless the value is vertical, zero-point energy. A member may never have been made. Each ion has the lowest form that any start reached. Other isomers weren't searched for, and may lie lower. The check that follows covers only the members that are marked as within it. On 34 measured adiabatic ionisation energies of main-group molecules (mostly small hydrides, halides and alkyls, and none of Ga, In, Sn or Zn), ωB97M-V is off by a mean of 0.16 eV (1.6%), which passes the limit of 3% that was set beforehand, as do its trends."], "members": [{"member": "PH3", "ωB97M-V": 9.85, "PBE0-D3(BJ)": 9.72, "r²SCAN-D4": 9.68, "B2GP-PLYP-D3(BJ)": 9.68, "CCSD(T)": 9.81}, {"member": "PH2Me", "ωB97M-V": 8.95, "PBE0-D3(BJ)": 8.8, "r²SCAN-D4": 8.74, "B2GP-PLYP-D3(BJ)": 8.82, "CCSD(T)": 8.97}, {"member": "PHMe2", "ωB97M-V": 8.29, "PBE0-D3(BJ)": 8.1, "r²SCAN-D4": 8.03, "B2GP-PLYP-D3(BJ)": 8.17, "CCSD(T)": 8.32}, {"member": "PMe3", "ωB97M-V": 7.79, "PBE0-D3(BJ)": 7.58, "r²SCAN-D4": 7.51, "B2GP-PLYP-D3(BJ)": 7.68, "CCSD(T)": 7.85}], "agreement": {"margin": 0.05, "all methods": {"on_each_member's_sign": {"agree": 4, "disagree": 0}, "on_each_pair's_order": {"agree": 6, "disagree": 0}}, "PBE0-D3(BJ) against ωB97M-V": {"on_each_member's_sign": {"agree": 4, "disagree": 0}, "on_each_pair's_order": {"agree": 6, "disagree": 0}, "mean_difference": -0.17, "mean_absolute_difference_as_percent_of_the_mean_size": 1.9, "mean_absolute_difference_in_changes_between_members_as_percent_of_their_mean_size": 4.1}, "r²SCAN-D4 against ωB97M-V": {"on_each_member's_sign": {"agree": 4, "disagree": 0}, "on_each_pair's_order": {"agree": 6, "disagree": 0}, "mean_difference": -0.23, "mean_absolute_difference_as_percent_of_the_mean_size": 2.6, "mean_absolute_difference_in_changes_between_members_as_percent_of_their_mean_size": 5.6}, "B2GP-PLYP-D3(BJ) against ωB97M-V": {"on_each_member's_sign": {"agree": 4, "disagree": 0}, "on_each_pair's_order": {"agree": 6, "disagree": 0}, "mean_difference": -0.132, "mean_absolute_difference_as_percent_of_the_mean_size": 1.5, "mean_absolute_difference_in_changes_between_members_as_percent_of_their_mean_size": 2.8}, "CCSD(T) against ωB97M-V": {"on_each_member's_sign": {"agree": 4, "disagree": 0}, "on_each_pair's_order": {"agree": 6, "disagree": 0}, "mean_difference": 0.0175, "mean_absolute_difference_as_percent_of_the_mean_size": 0.4, "mean_absolute_difference_in_changes_between_members_as_percent_of_their_mean_size": 4.5}}}, {"quantity": "the peak of the total cross section for ionisation by electrons, in Å²", "methods_and_checks": ["The binary-encounter-Bethe (BEB) model, on PySCF's Hartree–Fock orbitals with its threshold moved to DFT's ionisation energy, or on G₀W₀'s levels from ωB97X-D3(BJ). Both have core potentials beyond Ne. On 13 measured peak cross sections of main-group molecules (etchants, CO2 and halides of Si, Ga, Ge and Sn), BEB on Hartree–Fock's levels is off by a mean of 1.54 Å² (20.6%), and it misses the limits that were set beforehand (20% in values, 50% in their differences, and 85% of those with the right sign). On those 13, BEB on G₀W₀'s levels is off by 22.7%, and misses the limits too. On 7 more (alcohols, oxides of nitrogen and C2H2), which are too few to judge, the two are off by 12.5% and 20.6%, or 16.1% and 19.5% with a rough value for SiMe4."], "members": [{"member": "PH3", "BEB on Hartree–Fock's levels": 4.86, "BEB on G₀W₀'s levels": 5.08}, {"member": "PH2Me", "BEB on Hartree–Fock's levels": 7.38, "BEB on G₀W₀'s levels": 7.88}, {"member": "PHMe2", "BEB on Hartree–Fock's levels": 9.95, "BEB on G₀W₀'s levels": 10.8}, {"member": "PMe3", "BEB on Hartree–Fock's levels": 12.6, "BEB on G₀W₀'s levels": 13.8}], "agreement": {"BEB on G₀W₀'s levels against BEB on Hartree–Fock's levels": {"on_each_member's_sign": {"agree": 4, "disagree": 0}, "on_each_pair's_order": {"agree": 6, "disagree": 0}, "mean_difference": 0.693, "mean_absolute_difference_as_percent_of_the_mean_size": 8.0, "mean_absolute_difference_in_changes_between_members_as_percent_of_their_mean_size": 12.8}}}, {"quantity": "the mean static electronic polarisability, in Å³", "methods_and_checks": ["ωB97M-V without its VV10 term, in PySCF, with all electrons in x2c-TZVPPall and diffuse functions. The polarisability is the electronic part alone, from the dipole in small static fields. The check that follows covers only the members that are marked as within it. On 16 measured polarisabilities (of hydrides, halides, three metallocenes and OsO4), ωB97M-V is off by a mean of 0.31 Å³ (3.6%), which passes the limit of 6% that was set beforehand, as do its trends."], "members": [{"member": "PH3", "note": "It's within the check.", "ωB97M-V": 4.53}, {"member": "PH2Me", "ωB97M-V": 6.34}, {"member": "PHMe2", "ωB97M-V": 8.2}, {"member": "PMe3", "ωB97M-V": 10.2}]}]}